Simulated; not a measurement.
{"formula": "BaCuCmO2(BO3)", "space_group": "P4bm", "property": "relaxed structure and formation energy", "method": {"name": "r²SCAN", "program": "dft", "known_error": "On compounds of Pa to Cm in our tests, with or without rVV10, it missed over 50 measured formation enthalpies by 0.07 to 0.08 eV per atom and 147 volumes by 2.2% on average."}, "notes": ["DFT took every step of the relaxation. No distortion of lower symmetry was looked for, except any that an order of spins or orbitals brings, so the crystal may be unstable against one.", "The values with spin–orbit coupling rest on a further run, with no atom moved and the spins started along c. All the others leave it out. With Pa to Cm we haven't tested the coupling's effect on the formation energy against measurement, and it can differ much between functionals and between programs.", "The hull is built from a list of measured and predicted phases of these elements, in the same method. Most of those were relaxed by a learned potential and then loosely by DFT, which in a few left the potential's cell as it was.", "In our tests the cohesive energies of 22 transition metals missed by 0.4 eV per atom on average, and a compound carries its elements' errors in proportion.", "In our tests the cohesive energies of Th to Cm missed by up to 1 eV per atom.", "The density takes Cm's mass number as 247.", "A label such as O1 counts that element's sites, in the structure's order.", "Our list of phases has no other structure of this formula, so none was compared.", "Nearly all the compounds of Cm from which the hull is built are copies of like elements' compounds, so a missing competing phase is likelier than usual.", "r²SCAN binds monovalent Cu in oxides too weakly against divalent Cu and the metal, by about 0.1 eV for each Cu atom in our test against measurement. So it makes Cu₂O unstable against CuO and Cu, though the real one is stable.", "Curium has no stable isotope, so this crystal is radioactive.", "r²SCAN can choose the wrong magnetic order, or give one to a crystal that really has none."], "caution": "Some of these results are doubtful; see the notes after them.", "values": {"formation_energy_eV_per_atom": -2.664, "energy_above_hull_meV_per_atom": 0, "cohesive_energy_eV_per_atom": 6.01, "band_gap_eV": 0.54, "gap_is_direct": false, "least_direct_gap_eV": 1.11, "density_g_per_cm3": 7.89, "volume_Å3_per_atom": 12.6, "magnetic_order": "antiferromagnetic", "kind_of_order_is_decided_in_this_method": true, "net_moment_μB_per_formula_unit": 0.0, "formation_energy_with_spin_orbit_eV_per_atom": -2.654, "band_gap_with_spin_orbit_eV": 0.49, "dimensions_of_bonding": 3, "is_polar": true, "nearest_neighbours_Å": {"B–O": 1.38, "Cu–O": 1.93, "Cm–O": 2.46, "Ba–O": 2.79}, "neighbours": {"Ba": "12 O (4 at 2.79, 4 at 2.91 and 4 at 3.23 Å) [distorted BaO₁₂ cuboctahedron]", "Cu": "5 O (2 at 1.93, 2 at 1.97 and 1 at 2.48 Å) [CuO₅ square pyramid]", "Cm": "8 O (4 at 2.46 and 4 at 2.48 Å)", "B": "3 O at 1.38 Å", "O1": "1 B at 1.38 Å, 1 Cu at 2.48 Å (B–O–Cu 180°) and 4 Ba at 2.79 Å", "O2": "1 B at 1.38 Å, 2 Cm at 2.46 Å and 2 Ba at 3.23 Å", "O3": "2 Cu at 1.93 and 1.97 Å (173° apart), 2 Cm at 2.48 Å and 2 Ba at 2.91 Å"}, "shortest_distances_of_other_pairs_Å": {"Cu–Cm": 3.21, "Ba–B": 3.29, "Ba–Cu": 3.43, "Ba–Cm": 3.7, "Ba–Ba": 3.89, "Cu–Cu": 3.89, "Cm–Cm": 3.89}, "lowest_mixture_of_other_formulas": [{"formula": "Ba2Cu(BO3)2", "space_group": "Pnma", "share_of_atoms": 0.611, "formation_energy_eV_per_atom": -2.594, "structure_is_from": "the Materials Project"}, {"formula": "CuCm2O4", "space_group": "I4/mmm", "share_of_atoms": 0.389, "formation_energy_eV_per_atom": -2.732, "structure_is_by_analogy": true}], "energy_above_that_mixture_meV_per_atom": -16}, "structure": {"cell": {"a": 5.505, "c": 7.486}, "sites": [["Ba", "2a", 0, 0, 0], ["Cu", "2b", 0.5, 0, 0.2738], ["Cm", "2a", 0, 0, 0.4937], ["B", "2b", 0.5, 0, 0.7583], ["O", "2b", 0.5, 0, 0.9431], ["O", "4c", 0.1557, 0.6557, 0.67], ["O", "4c", 0.2525, 0.7525, 0.2887]], "relaxed_in": "r²SCAN", "before_relaxation": {"source": "a guess, made by putting other elements into another crystal's structure, with its cell estimated from like compounds, by learned potentials and a fit to DFT's volumes", "space_group": "P4bm", "cell": {"a": 5.471, "c": 7.538}, "sites": [["Ba", "2a", 0, 0, 0], ["Cu", "2b", 0.5, 0, 0.2759], ["Cm", "2a", 0, 0, 0.4946], ["B", "2b", 0.5, 0, 0.7548], ["O", "2b", 0.5, 0, 0.9392], ["O", "4c", 0.1563, 0.6563, 0.6675], ["O", "4c", 0.2525, 0.7525, 0.294]]}}, "notes_on_the_results": {"notes": ["Through its 12 O, Ba shares faces with 4 Ba, 4 Cu and 2 Cm, edges with 4 B, and corners with 4 Ba and 8 Cm. Through its 5 O, Cu shares faces with 4 Ba, edges with 4 Cm, and corners with 4 Cu (Cu–O–Cu 173°) and 1 B. Through its 8 O, Cm shares faces with 2 Ba, edges with 4 Cu and 4 Cm, and corners with 8 Ba and 4 B. Through its 3 O, B shares edges with 4 Ba, and corners with 1 Cu and 4 Cm.", "The formation energy is relative to bcc Ba, fcc Cu, antiferromagnetic distorted double hcp Cm, α-rhombohedral B and O₂ molecules.", "The relaxed crystal is itself among the listed phases, one built by analogy with a form of BaSmCuBO₅.", "The band gap is indirect, from X to M. The least direct gap lies at M.", "Without a U, the gap in r²SCAN of a compound with moments on an open d shell can be several times too narrow."]}, "run_times": {"relaxation_and_ground_state": ["r²SCAN single point, 8 runs (18 atoms, spin-polarised): from 37 s (36 k-points) to 2.9 min (180 k-points, light settings) on 4 vCPUs (Intel Xeon), summing to 16 min.", "r²SCAN single point, 11 runs (spin-polarised): from 43 s (18 atoms, 108 k-points, light settings) to 5.4 min (36 atoms, 90 k-points, light settings) on 16 vCPUs (Intel Xeon), summing to 25 min.", "r²SCAN relaxation, 4 runs (18 atoms, 245 k-points, spin-polarised): from 3.5 min (8 steps) to 9.4 min (7 steps) on 16 vCPUs (Intel Xeon), summing to 25 min.", "r²SCAN single point with band energies, 3 runs (18 atoms, spin-polarised): from 76 s (72 k-points, bands at 13 k-points) to 4.0 min (245 k-points, bands at 189 k-points) on 16 vCPUs (Intel Xeon), summing to 8.4 min.", "r²SCAN+SOC single point with band energies (18 atoms, 72 k-points, bands at 13 k-points): 3.6 min on 16 vCPUs (Intel Xeon).", "Together these used 18 vCPU-hours."]}}